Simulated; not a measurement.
{"step": "H2* → 2 H*", "covered_by": "Cl*, 10 in the cell, or 6.3 a nm²", "face": "PtSi(011)", "about": "Part of a network of reactions for the thermal atomic layer deposition of PtSi on itself. The slab was cut from the crystal at rev-vdW-DF2's lattice (a = 5.657, b = 3.626, c = 5.967 Å), and is 8.2 Å thick, with its lowest 50% of atoms held and Si outermost. In rev-vdW-DF2 it had the lowest surface energy of 37 endings of 9 low-index faces that aren't polar, each in its smallest cell, at chemical potentials midway between those of the film's equilibria with its two neighbouring solids. In rev-vdW-DF2's tests of this slab with Cl, CO and an adatom, a finer k-mesh than the energies' moved an energy of adsorption by up to 0.02 eV (1.4%), and more held layers by 0.11 eV (9.7%), where the percentages are of those energies' mean size.", "method": "Plane-wave PAW DFT in our DFT code. rev-vdW-DF2 made the structures and vibrations, from starts that learned potentials proposed, and r²SCAN+rVV10, optB88-vdW and RPBE are single points on those structures. optB88-vdW is close kin to rev-vdW-DF2, so their agreement shows little. RPBE has no dispersion, so it binds large fragments too weakly, to the slab and to each other. A star marks what is adsorbed. Energies are electronic, with no zero-point energy unless they say so. PET-MAD ran with D3 dispersion. The slab is Pt48Si48, with its lowest 48 atoms held, in a cell of 1.58 nm² by 25 Å, with a dipole correction. Its k-mesh is 2×2 shifted for structures and 2×2 shifted for energies, which are extrapolated from a Gaussian smearing of 0.2 eV. Each energy had a search for lower electronic states. rev-vdW-DF2's also tested for a magnet, and the other methods have spin only where it found one. In a bond or a structure the slab's atoms are marked (s) and the layer's (l), and z is from the slab's highest atom under the layer alone. Atoms count as bonded within 1.22 times the sum of their covalent radii plus 0.1 Å, and hollows of different stacking aren't told apart. Wavenumbers are with the slab held still, so by the reduced mass the stretch of a bond to one of its atoms is too low, by up to about half where that atom is much the lighter. The layer is held still too, so the stretch of a heavy atom's bond to one of its light atoms can be several times too low. The layer's copies are spectators, and whatever the equation names is added to them. Every structure has that same count, which stay whole on the slab but are arranged anew, and its energy is taken against the layer alone, as its own search arranged it, which needn't be the lowest way. What is added can squeeze the spectators into the rest of a small cell, which can cost more than on a wide face at this coverage. Only a metal atom that is added, bare or in a complex, may bond to spectators, and not if one of its ligands is their like. Any other bond to one counts as another species, and so as another step. Whether such a layer would form, or last at a process's temperature, isn't tested here. Each reactant and product is at its lowest found, in a cell of its own with the whole layer. But H2* was sought by landing the free molecule, so a lower form may lie behind a barrier. A path may pass through such a form, and the values still count from the given one.", "the_layer_alone_in_rev-vdW-DF2": {"copies_by_their_bonds": {"Cl to 1 Si": 8, "Cl to 1 Pt and 1 Si": 2}}, "search": "The learned potential PET-MAD began 18 scans and 40 guesses with the bonds half made, tried tops in 64 further arrangements of the spectators, and refined the lowest. A further search put DFT's top on the clean face among the spectators. DFT tried only the lowest few paths, and a lower one may exist. Moves between sites, of the spectators too, are taken to be faster than the step.", "known_errors": ["Against 15 barriers of small molecules on Ru, Rh, Ir and NiAl, derived from measurements (three are those of functionals that match molecular beams, one of them RPBE), the mean absolute error was 0.41 eV (46% of the mean size) in rev-vdW-DF2, 0.50 (55%) in r²SCAN+rVV10, 0.35 (39%) in optB88-vdW and 0.16 (18%) in RPBE. On average rev-vdW-DF2 put the 7 from the gas 0.56 eV (77%) too low, the 5 splittings on the surface 0.29 eV (31%) too low and the 3 recombinations 0.28 eV (22%) too high. In rev-vdW-DF2, 29 differences between them of over 0.2 eV (0.87 on average) were 58% off, and 86% had the right sign. So rev-vdW-DF2 missed our pass mark (0.2 eV and 25%, with differences under 50% off and 85% right in sign). RPBE met it. Trends between faces are barely tested. No measured case had a halogen, a precursor or a large ligand, or was on Mo or a silicide.", "That check is of clean faces. Among spectators only two values were checked, water's binding among O on Ru and CO's barrier to burning among O on Rh (with 0.44 of a layer, against the measured 0.5), and the mean absolute error was 0.18 eV (20% of the mean size) in rev-vdW-DF2, 0.33 (37%) in r²SCAN+rVV10, 0.18 (21%) in optB88-vdW and 0.27 (30%) in RPBE. These are too few for a pass.", "A lower arrangement may exist. A fragment that is no step's reactant has seldom had such a start.", "Of 161 random states and tops on covered faces, a search twice as long from another seed found one lower by over 0.1 eV for 29 (18%), by 1.12 eV at most, and only a higher one for 25. It found one for 1 of the 2 that had none.", "In 14 random cases with no spin in the narrower cells, VASP's r²SCAN+rVV10 gave the saddles' heights over their two ends within 0.008 eV of this program's on average (1.0% of their mean size), and 0.04 eV at worst."], "outcome": "The top is a saddle that was converged on DFT's forces, with a negative curvature along its mode. DFT relaxations from its two sides gave the structures before and after it. Those could stop at 0.05 eV/Å, so either may be a shelf and no true minimum.", "top_above_the_reactants_eV": {"covered": {"rev-vdW-DF2": 0.62, "r²SCAN+rVV10": 0.57, "optB88-vdW": 0.72, "RPBE": 0.87, "range": "0.30 eV, 43% of their mean size (0.15 eV without RPBE)"}, "clean": {"rev-vdW-DF2": 0.43, "r²SCAN+rVV10": 0.31, "optB88-vdW": 0.5, "RPBE": 0.5}}, "top_above_the_free_molecule_eV": {"covered": {"rev-vdW-DF2": 0.57, "r²SCAN+rVV10": 0.54, "optB88-vdW": 0.65, "RPBE": 0.87, "range": "0.33 eV, 50% of their mean size (0.11 eV without RPBE)", "signs": "agree"}, "clean": {"rev-vdW-DF2": 0.37, "r²SCAN+rVV10": 0.26, "optB88-vdW": 0.43, "RPBE": 0.51}}, "top_above_the_products_eV": {"covered": {"rev-vdW-DF2": 0.65, "r²SCAN+rVV10": 0.73, "optB88-vdW": 0.69, "RPBE": 0.65, "range": "0.08 eV, 12% of their mean size (0.08 eV without RPBE)"}, "clean": {"rev-vdW-DF2": 1.66, "r²SCAN+rVV10": 1.9, "optB88-vdW": 1.7, "RPBE": 1.7}}, "reaction_energy_eV": {"covered": {"rev-vdW-DF2": -0.03, "r²SCAN+rVV10": -0.17, "optB88-vdW": 0.04, "RPBE": 0.22, "range": "0.39 eV, 339% of their mean size (0.21 eV without RPBE)", "signs": "differ"}, "clean": {"rev-vdW-DF2": -1.23, "r²SCAN+rVV10": -1.59, "optB88-vdW": -1.2, "RPBE": -1.2}}, "rise_of_the_top_from_the_clean_face_eV": {"rev-vdW-DF2": 0.2, "r²SCAN+rVV10": 0.28, "optB88-vdW": 0.22, "RPBE": 0.36, "range": "0.16 eV, 60% of their mean size (0.08 eV without RPBE)", "signs": "agree"}, "rates": {"about": "By transition-state theory, at kT/h over the highest in free energy of the top and the two sides, with no tunnelling, diffusion or count of equivalent paths. Where two fragments meet, a constant is per site, and is to be multiplied by both coverages. The adsorbate's atoms vibrate harmonically on a rigid slab, with imaginary modes and those under 50 cm⁻¹ raised to that, which understates the entropy of what is loosely bound. They leave out the layer's own vibrations and the entropy of its arrangements.", "°C": [200, 300, 400], "forward": {"rev-vdW-DF2_zero_point_change_to_the_top_eV": 0.02, "rev-vdW-DF2_prefactor_over_the_top_at_300_°C_per_s": "7.2e+09", "log10_rate_constant_per_s": {"rev-vdW-DF2": [3.2, 4.2, 4.9], "r²SCAN+rVV10": [3.8, 4.7, 5.3], "optB88-vdW": [2.1, 3.3, 4.2], "RPBE": [0.6, 2.0, 3.1], "range": [3.2, 2.7, 2.2], "range_without_RPBE": [1.7, 1.4, 1.1]}}, "backward": {"rev-vdW-DF2_zero_point_change_to_the_top_eV": -0.07, "rev-vdW-DF2_prefactor_over_the_top_at_300_°C_per_s": "9.4e+12", "log10_rate_constant_per_s": {"rev-vdW-DF2": [6.8, 7.9, 8.7], "r²SCAN+rVV10": [5.9, 7.1, 8.0], "optB88-vdW": [6.4, 7.6, 8.4], "RPBE": [6.8, 7.9, 8.7], "range": [0.9, 0.8, 0.7], "range_without_RPBE": [0.9, 0.8, 0.7]}}, "from_the_gas": {"about": "Of an ideal gas that is trapped at every collision, and then either leaves or takes this step, on 15 sites a nm². It assumes a free way to where the path begins, which may be a ready hole in the layer, so the real chance may be orders of magnitude lower.", "collisions_per_site_and_s_at_10_Pa": [57000.0, 52000.0, 48000.0], "log10_chance_per_collision_if_the_way_in_is_free": {"rev-vdW-DF2": [-8.0, -6.9, -6.1], "r²SCAN+rVV10": [-7.7, -6.6, -5.9], "optB88-vdW": [-8.8, -7.6, -6.7], "RPBE": [-11.2, -9.5, -8.3], "range": [3.5, 2.9, 2.4], "range_without_RPBE": [1.1, 1.0, 0.8]}}}, "in_rev-vdW-DF2": {"apart": {"H2*": "it lies clear of the slab", "H*": "H to 1 Pt"}, "along_the_path": {"before": {"eV_against_the_top_on_the_structures_mesh": -0.62, "parting_H1–H2_Å": 0.75, "bonded": "it lies clear of the slab"}, "top": {"eV_against_the_top_on_the_structures_mesh": 0.0, "parting_H1–H2_Å": 1.3, "bonded": "H to 1 Pt (×2)"}, "after": {"eV_against_the_top_on_the_structures_mesh": -0.08, "parting_H1–H2_Å": 1.88, "bonded": "H to 2 Pt; H to 1 Pt"}}, "at_the_top": {"bonds_to_the_slab_Å": {"H1–Pt(s)": [1.69], "H2–Pt(s)": [1.65]}, "bader_charge_e": 0.07, "bader_charges_e": {"H1": 0.05, "H2": 0.01}, "work_function_eV": {"the_layer_alone": 5.53, "with_it": 5.47}, "wavenumbers_cm-1": "799i 420 511 559 1633 1918", "to_the_nearest_spectators_Å": ["H1–Cl(l) 3.01", "H1–Cl(l) 3.02", "H2–Cl(l) 3.06"], "structure_Å": "H1 0.00 0.00 -0.10; H2 0.64 -0.92 0.55; Pt(s) 1.15 -0.84 -1.02; Cl(l) -0.50 2.74 1.04; Cl(l) -2.49 -0.36 1.57; Cl(l) 2.95 0.70 1.74"}}, "doubts": ["Some of these results are doubtful; see the notes after them."], "notes_on_the_results": {"doubts": ["In rev-vdW-DF2 1 of 5 starts of H2* on the clean face didn't stay as they were. The lowest of those left the surface or changed its bonds, 0.01 eV above the given state.", "H*, with the layer, moves an atom of the slab by about 0.88 Å, so it doesn't simply lie on the face as that was cut.", "The top, with the layer, moves an atom of the slab by about 0.79 Å, so it doesn't simply lie on the face as that was cut."]}, "run_times": ["a search for a fragment's layers with the learned potential PET-MAD (120 atoms): 2,849 s on 16 vCPUs (AMD EPYC).", "anneals by molecular dynamics, and relaxations with a learned potential, and not DFT (106 atoms): 111 s on one shared H100.", "relaxations with a learned potential, and not DFT (106 atoms): 1 s on one shared H100.", "rev-vdW-DF2 relaxation of a slab in our DFT code, 5 runs (106 atoms): 112 to 160 s each on 16 vCPUs (AMD EPYC, Intel Xeon).", "rev-vdW-DF2 single point on a slab in our DFT code, with a search for lower electronic states, 3 runs (106 to 108 atoms): 44 to 606 s each on 16 vCPUs (AMD EPYC, Intel Xeon).", "a search for a fragment's poses with the learned potential PET-MAD (98 atoms): 103 s on 16 vCPUs (AMD EPYC).", "a search for a step's saddles with the learned potential PET-MAD, 3 runs (98 to 108 atoms): 1,571 to 2,196 s each on 16 vCPUs (AMD EPYC, Intel Xeon).", "a search for a fragment's poses among spectators with the learned potential PET-MAD (108 atoms): 547 s on 16 vCPUs (Intel Xeon).", "rev-vdW-DF2 search for a saddle and its ends in our DFT code, with the learned potential PET-MAD choosing the steps, 3 runs (108 atoms): 1,046 to 1,115 s each on 16 vCPUs (AMD EPYC, Intel Xeon).", "r²SCAN+rVV10 single point on a slab in our DFT code, with a search for lower electronic states, 2 runs (106 to 108 atoms): 267 to 435 s each on 16 vCPUs (AMD EPYC, Intel Xeon).", "optB88-vdW single point on a slab in our DFT code, with a search for lower electronic states, 2 runs (106 to 108 atoms): 69 to 167 s each on 16 vCPUs (AMD EPYC, Intel Xeon).", "RPBE single point on a slab in our DFT code, with a search for lower electronic states, 2 runs (106 to 108 atoms): 32 to 41 s each on 16 vCPUs (AMD EPYC).", "rev-vdW-DF2 force constants of an adsorbate by finite differences in our DFT code (108 atoms): 333 s on 16 vCPUs (Intel Xeon)."]}